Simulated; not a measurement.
{"formula": "V2CoNi9", "space_group": "P4/mmm", "property": "Bader charges", "method": {"name": "r²SCAN, with Bader's analysis of the density", "program": "our DFT code", "known_error": "In our tests on over 100 crystals, our DFT code's and VASP's mean charges of an element differed by 0.01 e in the median, and by about 0.3 e at most, in perchlorates, where our DFT code's match a calculation with all the electrons."}, "notes": ["Sites are numbered by element in the order of the structure's list, and are given only where an element's atoms differ by 0.05 e or more.", "A Bader charge is not an oxidation state: in a salt it's usually smaller, and in an alloy it also counts how the atoms share the space.", "Our own script averages the atoms' charges, and gives any maximum of the density on a bond between two like atoms of a non-metal or metalloid to those atoms.", "Electrons between the atoms, as in an electride, count as an atom's unless the density has a maximum there.", "The remaining notes are on the crystal's structure and ground state.", "r²SCAN puts the magnetic metals Cr, Fe and Co too low in energy beside many of their compounds, so one that has been made can seem unstable, most of all where that element is among its competing phases.", "r²SCAN can give a metal moments that are too large, or that the real one lacks, and can choose the wrong order."], "caution": "The crystal's structure or ground state is in some doubt; see the notes after the results.", "structure": {"cell": {"a": 3.515, "c": 10.504}, "sites": [["V", "2g", 0, 0, 0.3271], ["Co", "1a", 0, 0, 0], ["Ni", "1c", 0.5, 0.5, 0], ["Ni", "2e", 0, 0.5, 0.5], ["Ni", "2h", 0.5, 0.5, 0.3356], ["Ni", "4i", 0, 0.5, 0.1697]], "relaxed_in": "r²SCAN", "starting_structure": "a calculated one from the Alexandria database"}, "values": {"mean_charges_e": {"V": 1.16, "Co": 0.26, "Ni": -0.29}, "charges_of_unlike_sites_e": {"Ni1": -0.12, "Ni2": -0.36, "Ni3": -0.37, "Ni4": -0.25}, "mean_basin_volumes_Å3": {"V": 9.0, "Co": 10.6, "Ni": 11.2}}, "ground_state": {"method": "r²SCAN", "program": "our DFT code", "energy_above_hull_meV_per_atom": 40, "magnetic_order": "antiferromagnetic"}, "notes_on_the_results": {"notes": ["The remaining notes are on the crystal's structure and ground state.", "In its magnetic order, a distortion shifts atoms by up to 0.01 Å, which is averaged out in the structure that is given."]}, "run_times": {"this_property": ["Our DFT code, r²SCAN single point with Bader charges (48 atoms, 192 k-points, spin-polarised): 7.6 min on 16 vCPUs (AMD EPYC)."]}}